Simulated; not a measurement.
{"formula": "LiCd", "space_group": "Fd-3m", "property": "relaxed structure and formation energy", "method": {"name": "r²SCAN", "program": "dft", "known_error": "On alloys and other crystals with few anions or none in our tests, it missed measured formation enthalpies by 0.05 eV per atom and volumes by 1.5% on average. Its competing phases and elements may have used one too. Put on one zero, their energies agreed within 0.13 meV per atom in nine of ten, but about one magnetic run in fifty ended in another state."}, "notes": ["A learned potential took the relaxation's first steps, and DFT finished it. No distortion of lower symmetry was looked for, except any that an order of spins or orbitals brings, so the crystal may be unstable against one.", "The hull is built from a list of measured and predicted phases of these elements, in the same method. Most of those were relaxed by a learned potential and then loosely by DFT, which in a few left the potential's cell as it was.", "The states at the Fermi level are averaged over about 0.1 eV.", "The formation energy is relative to bcc Li and hcp Cd."], "caution": "Some of these results are doubtful; see the notes after them.", "structure": {"origin_choice": 2, "cell": {"a": 6.671}, "sites": [["Li", "8a", 0.125, 0.125, 0.125], ["Cd", "8b", 0.375, 0.375, 0.375]], "relaxed_in": "r²SCAN", "before_relaxation": {"source": "a calculated one from the Materials Project", "space_group": "Fd-3m", "origin_choice": 2, "cell": {"a": 6.665}, "sites": [["Li", "8a", 0.125, 0.125, 0.125], ["Cd", "8b", 0.375, 0.375, 0.375]]}}, "values": {"formation_energy_eV_per_atom": -0.262, "energy_above_hull_meV_per_atom": 0, "cohesive_energy_eV_per_atom": 1.59, "band_gap_eV": 0.0, "states_at_fermi_level_per_eV_per_atom": 0.31, "unenhanced_sommerfeld_coefficient_mJ_per_K2_per_mol_of_atoms": 0.74, "density_g_per_cm3": 5.34, "volume_Å3_per_atom": 18.56, "magnetic_order": "none", "dimensions_of_bonding": 3, "is_polar": false, "nearest_neighbours_Å": {"Li–Cd": 2.89, "Li–Li": 2.89}, "neighbours": {"Li": "4 Li at 2.89 Å and 10 Cd (4 at 2.89 and 6 at 3.34 Å)", "Cd": "10 Li (4 at 2.89 and 6 at 3.34 Å) and 4 Cd at 2.89 Å"}, "lowest_mixture_of_other_formulas": [{"formula": "Li5Cd4", "space_group": "P-3m1", "share_of_atoms": 0.562, "formation_energy_eV_per_atom": -0.244, "structure_is_from": "Alexandria"}, {"formula": "Li3Cd4", "space_group": "C2/m", "share_of_atoms": 0.438, "formation_energy_eV_per_atom": -0.25, "structure_is_by_analogy": true}], "energy_above_that_mixture_meV_per_atom": -16}, "notes_on_the_results": {"notes": ["Learned potentials relaxed some other structures of this formula and put them higher, and DFT didn't calculate them, so one may still be lower. The nearest is in space group Pm-3m, and is estimated to lie about 20 meV per atom higher.", "The relaxed crystal is itself among the listed phases, one from the Materials Project, and the Materials Project or the COD lists a sample in its space group.", "No lower state came from starting with parallel spins."]}, "run_times": {"relaxation_and_ground_state": ["r²SCAN single point, 4 runs (4 atoms): from 3 s (5×5×5 k-mesh, spin-polarised) to 4 s (432 k-points, spin-polarised, light settings) on 4 vCPUs, summing to 13 s.", "r²SCAN relaxation, 2 runs (4 atoms): 3 s (8×8×8 k-mesh, 2 steps) and 5 s (14×14×14 k-mesh, 5 steps) on 4 vCPUs (AMD EPYC 9R45).", "r²SCAN single point with band energies (4 atoms, 9×9×9 k-mesh, bands at 108 k-points): 3 s on 4 vCPUs (AMD EPYC 9R45).", "Together these used 96 vCPU-seconds."]}}